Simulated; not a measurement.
{"formula": "Rb3K2NpO6", "space_group": "C2/m", "property": "orbital make-up of the electronic states", "method": {"name": "r²SCAN, with Löwdin's projections of the states", "program": "our DFT code", "known_error": "In our tests on 61 crystals, our DFT code and VASP agreed within 0.05 eV on a centre and 1 point on a share nine times in ten, but another choice of orbitals often changes a share by 10 to 60% of itself, and typically moves a centre by 0.1 eV, or by 0.3 for an early metal's d and 0.7 for a metal's p."}, "notes": ["Our DFT code projects the states on free atoms' orbitals, made orthogonal by Löwdin's method, and our own script averages over energy, so counts and shares are approximate.", "A shell's centre is the mean energy of the middle 80% of its filled states, over all its element's atoms, and its marks are the means around their 10% and 90% points. Its count includes its share of the bonds, so a formally empty shell has one too.", "What a shell has below the lowest energy that is counted, as in the 2s bands of N, O and F, is left out, so its count can be short.", "Energies are from the valence-band top, and states are counted down to −12 eV, or −17 for Rb 4p and K 3p. A shell may have gaps between its marks, so its centre is a mean and needn't be a level. Weight in a distant band can pull a mark far out, and the centre too.", "In reality the 5f states of Np are much changed by spin–orbit coupling and by correlation, which are left out, so their figures are only a rough guide.", "The shares of the highest filled and the lowest empty state are means over any states that are degenerate with them. Those within 0.3 eV can differ, since a flatter band nearby can outweigh that state.", "The rest of the states lies in shells that aren't named, such as most elements' outer s, or in no orbital, as between the atoms. Most metals' empty p shells aren't projected on, so their neighbours' counts and shares take in part of that weight.", "The d shell of Np is wide enough to take in part of the neighbours' states, so its weight in the filled states can be too high.", "These states are calculated without spin–orbit coupling, which would split Rb 4p.", "The remaining notes are on the crystal's structure and ground state.", "Where empty 5f levels set the gap, that in r²SCAN can be far narrower than a hybrid functional's, and we haven't tested it against measurement.", "With spin–orbit coupling a gap in r²SCAN is usually too narrow, so it needn't be nearer the real one than the gap without."], "structure": {"cell": {"a": 6.565, "b": 11.238, "c": 6.605, "beta": 109.2}, "sites": [["Rb", "2a", 0, 0, 0], ["Rb", "4g", 0, 0.3253, 0], ["K", "4h", 0, 0.1654, 0.5], ["Np", "2d", 0, 0.5, 0.5], ["O", "4i", 0.3127, 0, 0.6912], ["O", "8j", 0.1901, 0.3722, 0.6888]], "relaxed_in": "r²SCAN", "starting_structure": "a calculated one from the Alexandria database"}, "values": {"filled_shells": {"Rb 4p": {"electrons_per_atom": 5.9, "centre_eV": -10.03, "lower_mark_eV": -10.5, "upper_mark_eV": -9.8}, "K 3p": {"electrons_per_atom": 6.0, "centre_eV": -11.97, "lower_mark_eV": -12.2, "upper_mark_eV": -11.8}, "Np 6d": {"electrons_per_atom": 1.8, "centre_eV": -2.51, "lower_mark_eV": -3.4, "upper_mark_eV": -2.3}, "Np 5f": {"electrons_per_atom": 3.5, "centre_eV": -1.57, "lower_mark_eV": -2.0, "upper_mark_eV": -0.4}, "O 2p": {"electrons_per_atom": 4.8, "centre_eV": -1.38, "lower_mark_eV": -2.6, "upper_mark_eV": -0.2}}, "shares_within_0.3_eV_of_the_valence_band_top_percent": {"O 2p": 85, "Np 5f": 6, "the rest": 9}, "shares_within_0.3_eV_of_the_conduction_band_bottom_percent": {"Np 5f": 100}, "shares_of_the_highest_filled_state_percent": {"O 2p": 83, "Np 5f": 7, "the rest": 10}, "shares_of_the_lowest_empty_state_percent": {"Np 5f": 100}}, "ground_state": {"method": "r²SCAN", "program": "our DFT code", "energy_above_hull_meV_per_atom": 0, "magnetic_order": "none"}, "notes_on_the_results": {"notes": ["The highest energy at which Rb 4p holds most of the states is −9.68 eV, and the next band begins 6.85 eV above that. The highest energy at which K 3p holds most of the states is −11.78 eV, and the next band begins 1.10 eV above that."]}, "run_times": {"this_property": ["Our DFT code, r²SCAN single point with density of states (12 atoms, 100 k-points, 900-point k-mesh for the density of states): 19 s on 16 vCPUs (AMD EPYC)."]}}